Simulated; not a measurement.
{"formula": "ZnAs2", "space_group": "P2_1/c", "property": "an insulator's gap by GW with its levels iterated, and r²SCAN's screening held", "method": {"name": "evGW₀, starting from the crystal as relaxed in r²SCAN", "program": "VASP 6.6.1; our DFT code", "as_run": ["evGW₀, by VASP on top of our DFT code's G₀W₀, on the structure that r²SCAN relaxed in our DFT code, without spin–orbit coupling or phonons. The levels in G are iterated, while the orbitals and the screening stay r²SCAN's."], "by_quantity": ["band gap, least direct gap: evGW₀"], "in_general": "The quasiparticle levels are put back into the Green's function until they reproduce themselves, while the orbitals and the screening stay r²SCAN's. That suits s and p semiconductors, and fails where r²SCAN's bands are poor. Spin–orbit coupling and phonons are left out. On nine simple solids it missed measured gaps, with phonons' effect removed, by 0.1 eV on average and 0.4 at worst. Our DFT code calculates the first step and VASP the further cycles. Our own scripts extrapolate the first step in plane waves and k-points, add the cycles' change, and interpolate onto denser bands."}, "notes": ["evGW₀, by VASP on top of our DFT code's G₀W₀, on the structure that r²SCAN relaxed in our DFT code, without spin–orbit coupling or phonons. The levels in G are iterated, while the orbitals and the screening stay r²SCAN's."], "caution": "Some of these results are doubtful; see the notes after them.", "structure": {"cell": {"a": 9.274, "b": 7.69, "c": 8.015, "beta": 102.48}, "sites": [["Zn", "4e", 0.0817, 0.2493, 0.3946], ["Zn", "4e", 0.3888, 0.6002, 0.2232], ["As", "4e", 0.067, 0.7442, 0.8924], ["As", "4e", 0.2377, 0.5127, 0.4329], ["As", "4e", 0.2434, 0.5082, 0.9364], ["As", "4e", 0.3852, 0.5759, 0.7194]], "relaxed_in": "r²SCAN", "starting_structure": "a measured one from the Crystallography Open Database"}, "values": {"band_gap_by_evGW₀_in_eV": 1.07, "least_direct_gap_by_evGW₀_in_eV": 1.07}, "notes_on_the_results": {"notes": ["Band gap by evGW₀: 1.07 eV, direct, at Γ. Other k-points, in another valley or along a flat band, lie so near an edge in energy that whether the gap is direct is too close to tell. Taken at face value, the valence band is 0.04 eV lower at a point near k = (0, 0.4, 0) than at Γ. Here k is in the reciprocal axes of the conventional cell.", "Between the two edge states r²SCAN gives a gap of 0.51 eV, one step of GW from it gives 1.00 and evGW₀ gives 1.07.", "One step keeps only the share Z of the correction, 0.76 at the top and 0.77 at the bottom, and iterating the levels restores part of the rest.", "Convergence: the first step is our DFT code's, extrapolated in its k-mesh and basis, with a remainder that is fitted to higher cutoffs in small cells. What the cycles add to it is VASP's, on 2 k-points with the screening cut off at 100 eV. The numerical error is about ±0.09 eV, its largest part from the first step's extrapolations."], "on_the_method": {"caveats": ["The numerical error is about ±0.09 eV, its largest part from the first step's extrapolations."], "uncertainty_of_the_calculation": {"band gap": "0.09 eV"}}}, "run_times": {"this_calculation": ["Our DFT code, G₀W₀@r²SCAN quasiparticle energies with their ground state, 2 runs (24 atoms): 32 s (6 k-points, 1,435 bands, 100 eV screening cutoff) and 38 s (1 k-point, 2,886 bands, 165 eV screening cutoff) on 16 vCPUs (AMD EPYC).", "Our DFT code, G₀W₀@r²SCAN quasiparticle energies with their ground state, 3 runs (24 atoms): from 37 s (24 k-points, 1,435 bands, 100 eV screening cutoff) to 1.9 min (1 k-point, 5,513 bands, 260 eV screening cutoff) on 60 vCPUs (AMD EPYC), summing to 3.3 min.", "Our DFT code, G₀W₀@r²SCAN quasiparticle energies with their ground state, 2 runs (24 atoms, 1 k-point): 16 s (1,435 bands, 100 eV screening cutoff) and 31 s (1,563 bands, 105 eV screening cutoff) on 4 vCPUs (AMD EPYC).", "Our DFT code, r²SCAN single point with band energies, 2 runs (24 atoms, 40 k-points): 9 s (bands at 5 k-points) and 16 s (bands at 6 k-points) on 16 vCPUs (AMD EPYC)."]}}